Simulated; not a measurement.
{"property": "energy of a planar fault", "host": "BN", "host_structure": "wurtzite", "fault": "prismatic stacking fault on (1 1 -2 0), with a shift of 1/2[1 -1 0 1]", "series": ["The prismatic stacking fault on (1 1 -2 0), with a shift of 1/2[1 -1 0 1] in wurtzite crystals", "Planar faults in wurtzite BN"], "definition": "The energy is the excess over the perfect crystal, for each unit of the fault's area.", "method": "r²SCAN, with plane waves and PAW, in a periodic cell of 96 atoms with no vacuum, and one fault in its 31 Å. The learned potential PET-MAD relaxed 4 shaken starts, and 4 in cells doubled in the plane. r²SCAN relaxed the ideal structure, the potential's lowest and a shake of the best, with the atoms and the cell's third vector free. No atom was added or removed. The plane waves faded out smoothly about a cutoff of 510 eV, with Gaussian smearing of 0.01 eV, and energies are taken to zero width. It was relaxed on 7×6×1 (generalised) k-points, and its energy is on 11×11×1 (generalised). The DFT code's search for lower electronic states ran on each final structure, and included magnetic ones. HSE06, PBEsol and LDA repeated it as single points on r²SCAN's structures, at 480, 480 and 480 eV. The structures were scaled by 0.999 for PBEsol and 0.992 for LDA, which brings the pure host to that functional's own volume. HSE06 took the coarser mesh, and its energies add r²SCAN's change from that to the finer one. TASK gave band edges alone. There is no spin–orbit coupling, and no vibration or temperature. Neighbours are listed out to 1.90 Å, or to 1.22 times the nearest one's distance if that is more.", "known_errors": "Boundaries of this sort haven't been checked against measurements. Cells half as long again moved 14 faults' energies by 1.2 mJ/m² (0.5%) on average, and at most by 9 (2.5%). A search with about three times the starts changed none of 19 boundaries drawn at random.", "fault_energy_mJ_per_m2": {"r2SCAN": 2397, "HSE06": 2327, "PBEsol": 2308, "LDA": 2434}, "agreement": "The methods agree on the sign. They span 126, or 5% of their mean size.", "band_edges": {"about": "These are one-electron levels of the repeated cell, with no exciton. Each shift is from the perfect crystal's edge, aligned by the atoms' potentials midway between faults, and a narrowing over the gap means that the bands overlap. r²SCAN looked for the edges at the crystal's valleys and along lines of the plane's zone, and the other functionals took its best k-points, which are in the cell's first two reciprocal vectors. A share is a level's within 4 Å of a fault's middle, where 25% of the atoms lie. A level that the fault binds weakly or repels depends on the faults' spacing. A shift away from the gap comes from the repetition, and a lone fault has none. Against 12 measured falls of an exciton's energy at stacking faults, HSE06's narrowing had a median error of 23% (0.03 eV). It was within 15% for six of seven faults in 4H-SiC and 78% too large for the (4,1) fault, and 31 to 52% too small in GaN, ZnO and GaAs. Other boundaries' levels weren't checked. Cells half as long again moved five narrowings by 0.02 eV (14%) on average, and more than doubled 3C-SiC's, which is polar.", "HSE06": {"perfect_gap_eV": 6.521, "narrowing_eV": 0.298, "last_filled_level": {"shift_eV": 0.038, "share_near_a_fault": 0.47, "k_in_the_plane": [0.0, 0.0]}, "first_empty_level": {"shift_eV": -0.26, "share_near_a_fault": 0.78, "k_in_the_plane": [0.0, 0.0]}}, "r2SCAN": {"perfect_gap_eV": 5.735, "narrowing_eV": 0.342, "last_filled_level": {"shift_eV": 0.043, "share_near_a_fault": 0.49, "k_in_the_plane": [0.0, 0.0]}, "first_empty_level": {"shift_eV": -0.3, "share_near_a_fault": 0.81, "k_in_the_plane": [0.0, 0.0]}}, "TASK": {"perfect_gap_eV": 6.301, "narrowing_eV": 0.291, "last_filled_level": {"shift_eV": 0.04, "share_near_a_fault": 0.47, "k_in_the_plane": [0.0, 0.0]}, "first_empty_level": {"shift_eV": -0.251, "share_near_a_fault": 0.77, "k_in_the_plane": [0.0, 0.0]}}, "agreement_on_the_narrowing": "The methods agree on the sign. They span 0.051, or 16% of their mean size."}, "at_the_fault_r2SCAN": {"energy_for_each_cell_of_the_plane_meV": 2773.7, "area_of_that_cell_ang2": 18.54, "on_the_coarser_mesh_mJ_per_m2": 2397, "expansion_along_the_normal_ang": 0.108, "nearest_inequivalent_atoms": [{"element": "B", "height_ang": -4.5, "neighbours_ang": "1 N at 1.556, 2 N at 1.561, 1 N at 1.577", "bader_charge_e": 2.26}, {"element": "N", "height_ang": -4.5, "neighbours_ang": "3 B at 1.561, 1 B at 1.577", "bader_charge_e": -2.26}, {"element": "B", "height_ang": -3.23, "neighbours_ang": "2 N at 1.560, 1 N at 1.568, 1 N at 1.575", "bader_charge_e": 2.26}, {"element": "N", "height_ang": -3.23, "neighbours_ang": "2 B at 1.558, 2 B at 1.576", "bader_charge_e": -2.26}, {"element": "B", "height_ang": -1.95, "neighbours_ang": "1 N at 1.509, 1 N at 1.541, 1 N at 1.568, 1 N at 1.577", "bader_charge_e": 2.28}, {"element": "N", "height_ang": -1.95, "neighbours_ang": "2 B at 1.539, 2 B at 1.568", "bader_charge_e": -2.28}, {"element": "N", "height_ang": -0.74, "neighbours_ang": "1 B at 1.509, 1 B at 1.563, 1 B at 1.576, 1 B at 1.588", "bader_charge_e": -2.26}, {"element": "B", "height_ang": -0.73, "neighbours_ang": "1 N at 1.538, 1 N at 1.563, 1 N at 1.576, 1 N at 1.588", "bader_charge_e": 2.25}, {"element": "N", "height_ang": 0.75, "neighbours_ang": "1 B at 1.509, 1 B at 1.563, 1 B at 1.576, 1 B at 1.588", "bader_charge_e": -2.26}]}, "starts_on_the_coarser_mesh_r2SCAN": [{"start": "the ideal structure", "atoms": 96, "energy_mJ_per_m2": 2397, "sideways_move_from_the_ideal_ang": 0.0, "ended": "as the one given"}, {"start": "the potential's lowest", "atoms": 96, "energy_mJ_per_m2": 2397, "sideways_move_from_the_ideal_ang": 0.0}, {"start": "a shake of the best", "atoms": 96, "energy_mJ_per_m2": 2397, "sideways_move_from_the_ideal_ang": 0.0}], "perfect_crystal_r2SCAN": {"space_group": "P6_3mc (186)", "unstrained_cell_to_which_the_indices_refer": {"a_ang": 2.544, "b_ang": 2.544, "c_ang": 4.208, "alpha": 90.0, "beta": 90.0, "gamma": 120.0}, "bulk_modulus_at_fixed_shape_and_sites_GPa": 391, "unstrained_gap_eV": 5.74, "atoms": [{"element": "B", "neighbours_ang": "3 N at 1.561, 1 N at 1.576", "bader_charge_e": 2.26}, {"element": "N", "neighbours_ang": "3 B at 1.561, 1 B at 1.576", "bader_charge_e": -2.26}]}, "structure_r2SCAN": {"space_group": "Iba2 (45)", "cell_ang": [[4.208, 0.0, 0.0], [0.0, 4.406, 0.0], [-2.104, -2.203, 30.635]], "atoms_ang": ["B -0.005 0.734 0.608", "B 2.099 3.672 0.608", "N 2.627 0.734 0.609", "N 0.523 3.672 0.609", "B -0.005 2.938 1.880", "B 2.099 1.469 1.880", "N 2.627 2.937 1.880", "N 0.523 1.469 1.880", "B -0.005 0.734 3.152", "B 2.099 3.672 3.152", "N 2.627 0.734 3.152", "N 0.523 3.672 3.152", "B -0.005 2.937 4.424", "B 2.099 1.469 4.424", "N 2.627 2.938 4.424", "N 0.523 1.469 4.424", "B -0.005 0.734 5.696", "B 2.099 3.672 5.696", "N 2.627 0.735 5.696", "N 0.523 3.672 5.696", "B -0.005 2.937 6.968", "B 2.099 1.469 6.968", "N 2.627 2.938 6.968", "N 0.523 1.468 6.968", "B -0.005 0.734 8.240", "B 2.099 3.672 8.240", "N 2.627 0.735 8.240", "N 0.523 3.671 8.240", "B -0.005 2.936 9.512", "B 2.099 1.470 9.512", "N 2.627 2.939 9.511", "N 0.523 1.467 9.511", "B -0.005 0.732 10.784", "B 2.099 -0.732 10.784", "N 2.627 0.737 10.786", "N 0.523 -0.737 10.786", "B -0.008 2.927 12.055", "B 2.096 1.479 12.055", "N 2.625 2.946 12.054", "N 0.521 1.460 12.054", "B -0.012 0.702 13.330", "B 2.092 -0.702 13.330", "N 2.629 0.742 13.332", "N 0.525 -0.742 13.332", "B -0.012 2.905 14.557", "B 2.092 1.501 14.557", "N 2.635 2.993 14.546", "N 0.531 1.413 14.546", "B 2.092 2.905 16.022", "B -0.012 1.501 16.022", "N 0.531 2.993 16.034", "N 2.635 1.413 16.034", "B 2.092 0.702 17.249", "B -0.012 -0.702 17.249", "N 0.525 0.742 17.247", "N 2.629 -0.742 17.247", "B 2.096 2.927 18.525", "B -0.008 1.479 18.525", "N 0.521 2.946 18.525", "N 2.625 1.460 18.525", "B 2.099 0.732 19.796", "B -0.005 -0.732 19.796", "N 0.523 0.737 19.794", "N 2.627 -0.737 19.794", "B 2.099 -1.470 21.067", "B -0.005 1.470 21.067", "N 0.523 -1.467 21.068", "N 2.627 1.467 21.068", "B 2.099 0.734 22.340", "B -0.005 -0.734 22.340", "N 0.523 0.735 22.339", "N 2.627 -0.735 22.339", "B 2.099 -1.469 23.611", "B -0.005 1.469 23.611", "N 0.523 -1.468 23.612", "N -1.581 1.468 23.612", "B 2.099 0.734 24.883", "B -0.005 -0.734 24.883", "N 0.523 0.735 24.883", "N -1.581 -0.735 24.883", "B 2.099 -1.469 26.155", "B -0.005 1.469 26.155", "N 0.523 -1.469 26.155", "N -1.581 1.469 26.155", "B 2.099 0.734 27.427", "B -0.005 -0.734 27.427", "N 0.523 0.734 27.427", "N -1.581 -0.734 27.427", "B 2.099 -1.469 28.699", "B -0.005 1.469 28.699", "N 0.523 -1.469 28.699", "N -1.581 1.469 28.699", "B 2.099 0.734 29.971", "B -0.005 -0.734 29.971", "N 0.523 0.734 29.971", "N -1.581 -0.734 29.971"]}, "run_times": ["r²SCAN relaxation of the perfect crystal, in the DFT code (4 atoms): 9 s on 8 vCPUs (AMD EPYC).", "a search of a boundary's structures on the learned potential PET-MAD (96 atoms): 120 s on 16 vCPUs (AMD EPYC).", "r²SCAN relaxation of a fault, with single points of it and of the perfect crystal, in the DFT code (96 atoms): 3,180 s on 16 vCPUs (Intel Xeon).", "HSE06 single points on r²SCAN's structures, in the DFT code (96 atoms): 427 s on 32 vCPUs (Intel Xeon).", "PBEsol search for the perfect crystal's volume, in the DFT code (4 atoms): 8 s on 8 vCPUs (Intel Xeon).", "PBEsol single points on r²SCAN's structures, in the DFT code, 2 runs (96 atoms): 55 to 268 s each on 16 vCPUs (Intel Xeon).", "LDA search for the perfect crystal's volume, in the DFT code (4 atoms): 10 s on 8 vCPUs (Intel Xeon).", "LDA single points on r²SCAN's structures, in the DFT code, 2 runs (96 atoms): 55 to 288 s each on 16 vCPUs (Intel Xeon).", "TASK single points on r²SCAN's structures, in the DFT code, 2 runs (96 atoms): 108 to 318 s each on 16 vCPUs (AMD EPYC 9755, Intel Xeon)."]}